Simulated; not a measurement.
{"formula": "Ba6Sn7S20", "space_group": "C2/c", "property": "relaxed structure and formation energy", "method": {"name": "r²SCAN+rVV10", "program": "dft", "known_error": "On compounds with a large volume per atom in our tests, it missed measured formation enthalpies by 0.06 eV per atom and volumes by 1.7% on average. Its competing phases and elements may have used any of our builds. Put on one zero, their energies agreed within 0.13 meV per atom in nine of ten, but about one magnetic run in fifty ended in another state."}, "notes": ["A learned potential took the relaxation's first steps, and DFT finished it. No distortion of lower symmetry was looked for, except any that an order of spins or orbitals brings, so the crystal may be unstable against one.", "The values with spin–orbit coupling rest on a further run, with no atom moved. All the others leave it out.", "The hull is built from a list of measured and predicted phases of these elements, in the same method. Most of those were relaxed by a learned potential and then loosely by DFT, which in a few left the potential's cell as it was.", "A label such as Ba1 counts that element's sites, in the structure's order.", "The formation energy is relative to bcc Ba, grey Sn and orthorhombic S₈.", "Our list of phases has no other structure of this formula, so none was compared.", "The gap in r²SCAN+rVV10 is typically 20 to 30% too narrow, by our tests."], "structure": {"cell": {"a": 24.554, "b": 6.366, "c": 23.123, "beta": 89.57}, "sites": [["Ba", "8f", 0.0366, 0.2407, 0.4241], ["Ba", "8f", 0.1557, 0.1991, 0.2005], ["Ba", "8f", 0.236, 0.1833, 0.3983], ["Sn", "4e", 0, 0.6539, 0.25], ["Sn", "8f", 0.088, 0.3975, 0.5978], ["Sn", "8f", 0.1427, 0.2636, 0.823], ["Sn", "8f", 0.1737, 0.298, 0.9989], ["S", "8f", 0.0081, 0.2567, 0.5573], ["S", "8f", 0.0344, 0.406, 0.1819], ["S", "8f", 0.0623, 0.0779, 0.7866], ["S", "8f", 0.0981, 0.2262, 0.0709], ["S", "8f", 0.1292, 0.1075, 0.9209], ["S", "8f", 0.1341, 0.3714, 0.3302], ["S", "8f", 0.1538, 0.2914, 0.6669], ["S", "8f", 0.1587, 0.3294, 0.506], ["S", "8f", 0.222, 0.1011, 0.7857], ["S", "8f", 0.2395, 0.1723, 0.07]], "relaxed_in": "r²SCAN+rVV10", "before_relaxation": {"source": "a measured one from the Crystallography Open Database", "space_group": "C2/c", "cell": {"a": 24.519, "b": 6.355, "c": 23.109, "beta": 90.1}, "sites": [["Ba", "8f", 0.0375, 0.2426, 0.4241], ["Ba", "8f", 0.1559, 0.1994, 0.2006], ["Ba", "8f", 0.2364, 0.1836, 0.399], ["Sn", "4e", 0, 0.6527, 0.25], ["Sn", "8f", 0.0876, 0.3966, 0.5983], ["Sn", "8f", 0.1426, 0.2641, 0.8242], ["Sn", "8f", 0.1731, 0.2983, 0.9998], ["S", "8f", 0.0087, 0.254, 0.5569], ["S", "8f", 0.0342, 0.407, 0.1821], ["S", "8f", 0.0625, 0.081, 0.7867], ["S", "8f", 0.0974, 0.2305, 0.071], ["S", "8f", 0.1296, 0.1078, 0.9216], ["S", "8f", 0.1344, 0.3718, 0.3303], ["S", "8f", 0.1539, 0.2905, 0.6663], ["S", "8f", 0.1591, 0.3304, 0.5051], ["S", "8f", 0.2214, 0.1019, 0.787], ["S", "8f", 0.239, 0.172, 0.0697]]}}, "values": {"formation_energy_eV_per_atom": -1.278, "energy_above_hull_meV_per_atom": 18, "cohesive_energy_eV_per_atom": 4.28, "band_gap_eV": 1.94, "gap_is_direct": true, "least_direct_gap_eV": 1.94, "density_g_per_cm3": 4.22, "volume_Å3_per_atom": 27.38, "magnetic_order": "none", "formation_energy_with_spin_orbit_eV_per_atom": -1.275, "band_gap_with_spin_orbit_eV": 1.94, "least_direct_gap_with_spin_orbit_eV": 1.94, "dimensions_of_bonding": 3, "is_polar": false, "nearest_neighbours_Å": {"Sn–S": 2.34, "Ba–S": 3.09}, "neighbours": {"Ba1": "9 S at 3.15 to 3.82 Å", "Ba2": "9 S at 3.20 to 3.64 Å", "Ba3": "8 S at 3.09 to 3.42 Å", "Sn1 and Sn3": "4 S at 2.34 to 2.49 Å [SnS₄, with angles of 91 to 122°]", "Sn2": "5 S at 2.36 to 2.77 Å [distorted SnS₅ trigonal bipyramid]", "Sn4": "5 S at 2.41 to 2.66 Å [SnS₅ trigonal bipyramid]", "S1, S6, S7 and S9": "1 Sn at 2.34 to 2.38 Å and 3 Ba at 3.09 to 3.41 Å", "S2, S4 and S5": "2 Sn at 2.38 to 2.65 Å (94 to 115° apart) and 2 Ba at 3.18 to 3.33 Å", "S3": "2 Sn at 2.45 and 2.46 Å (107° apart) and 2 Ba at 3.50 and 3.82 Å", "S8": "2 Sn at 2.41 and 2.77 Å (90° apart) and 3 Ba (1 at 3.25, 1 at 3.42 and 1 at 3.60 Å)", "S10": "2 Sn at 2.45 and 2.66 Å (96° apart) and 3 Ba (1 at 3.26, 1 at 3.39 and 1 at 3.64 Å)"}, "shortest_distances_of_other_pairs_Å": {"Sn–Sn": 3.65, "Ba–Sn": 3.87}, "lowest_mixture_of_other_formulas": [{"formula": "BaSnS3", "space_group": "Pnma", "share_of_atoms": 0.909, "formation_energy_eV_per_atom": -1.373, "structure_is_from": "the Materials Project"}, {"formula": "SnS2", "space_group": "P-3m1", "share_of_atoms": 0.091, "formation_energy_eV_per_atom": -0.521, "structure_is_from": "the Materials Project"}], "energy_above_that_mixture_meV_per_atom": 18}, "measured": ["Measured at an unlisted temperature: a = 24.519 Å, b = 6.355 Å, c = 23.109 Å and β = 90.10° (Luo et al., Inorganic Chemistry, 2012; COD 4331673). The relaxed volume is 0.4% larger. In the measured cell, the relaxed fractional coordinates put every atom within 0.04 Å of its measured place.", "Measured on Ba6Sn7S20 (monoclinic): density 4.236 g/cm³ (calculated from lattice parameters, X-ray).", "Measured: volume 27.28 Å³/atom (293 K, diffraction)."], "notes_on_the_results": {"notes": ["Through its 9 S, Ba1 shares faces with 1 Ba and 1 Sn, edges with 4 Ba and 2 Sn, and corners with 3 Ba and 7 Sn. Through its 9 S, Ba2 shares faces with 1 Ba and 1 Sn, edges with 4 Ba and 2 Sn, and corners with 4 Ba and 6 Sn. Through its 8 S, Ba3 shares faces with 2 Ba, edges with 3 Ba and 5 Sn, and corners with 3 Ba and 3 Sn. Through its 4 to 5 S, each Sn shares faces with 0 to 2 Ba, edges with 0 to 4 Ba and 0 to 2 Sn, and corners with 3 to 8 Ba and 1 to 4 Sn (Sn–S–Sn 107 to 115°).", "The relaxed crystal is itself among the listed phases, one from the Materials Project, and the Materials Project or the COD lists a sample in its space group.", "No moments survive from a start with parallel spins.", "The band gap is direct, at Γ."]}, "run_times": {"relaxation_and_ground_state": ["The learned potential PET-MAD, first guess at the structure, which DFT may not use (66 atoms): 17 s on 4 vCPUs (Intel Xeon).", "r²SCAN+rVV10 single point, 2 runs (66 atoms): 27 s (24 k-points) and 39 s (12 k-points, spin-polarised) on 16 vCPUs (AMD EPYC).", "r²SCAN+rVV10 single point (66 atoms, 5 k-points): 33 s on 4 vCPUs (Intel Xeon 6975P-C).", "r²SCAN+rVV10 relaxation (66 atoms, 12 k-points, 7 steps): 52 s on 16 vCPUs (AMD EPYC).", "r²SCAN+rVV10 single point with band energies (66 atoms, 12 k-points, bands at 31 k-points): 2.2 min on 16 vCPUs (Intel Xeon).", "r²SCAN+rVV10 single point with band energies (66 atoms, 12 k-points, bands at 12 k-points): 4 s on one H100 GPU.", "r²SCAN+rVV10+SOC single point with band energies (66 atoms, 5 k-points, bands at 10 k-points): 2.1 min on 16 vCPUs (AMD EPYC).", "Together these used 1.7 vCPU-hours and 4 s of an H100."]}}